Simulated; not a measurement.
{"title": "the first reaction of H₂O₂ near the Si–Si back bond of (*Si)SiF₃, on Si(110), with one H on each top Si atom (after 2 HF)", "sort": "an etchant's first reaction at a bond", "process": "chemical etching, by neutral molecules or atoms in a vacuum, with no ions, light or solvent", "equation": "the surface + H₂O₂(g) → OH (on its neighbour Si46) + OH (on the site's own Si49), with the surface's Si46–Si49 (the named bond) parted, which frees SiF₃(OH)", "notation": "A star marks an atom that is bound to the rest of the solid, a dot a dangling bond, and (g) one molecule or atom in the gas.", "surface": "Si(110), with one H on each top Si atom. On the reacting Si atom, F took the place of H. The surface had already been through (*Si)(*SiH)₂SiF + HF(g) → (*Si)(*SiH)SiF₂ + *SiH₂. Then came (*Si)(*SiH)SiF₂ + HF(g) → (*Si)SiF₃ + *SiH₂. Each earlier step gave the lowest such product that a search found, whatever its barrier.", "molecules": ["H₂O₂, hydrogen peroxide"], "method": {"slab": "The slab was cut from the bulk crystal, with 5 atomic layers and an H-capped back. The lowest layer and its H are held. For this record DFT relaxed all but the 24 held atoms of the slab's 88 (Si₆₀H₂₅F₃), in a periodic cell of 11.53 by 10.87 Å at 90° (1.25 nm²) that is 27.5 Å high. The cell's sides and the held atoms' places were set beforehand, with our DFT code, another plane-wave PAW code.", "dft": "Plane-wave PAW DFT in VASP 6.6.1, with a cutoff of 500 eV, a 2×2 mesh of k-points shifted from Γ by 0.5 and 0.5 of a step, Gaussian smearing of 0.01 eV and a dipole correction. Each gas is one molecule in a box, at the same cutoff. The PAW datasets are VASP's F_GW_new, H_GW, O_GW_new and Si, whose projectors are applied in real space on slabs. Structures were converged on r²SCAN+rVV10's own forces, to 0.03 eV/Å unless a doubt says otherwise, by our optimiser, in which a learned potential only chooses the next point. Each energy is then a single point from a fresh start, with its total moment held at a whole number. Where a closed shell on a slab had orbitals that polarise easily, or a narrow gap, a start with opposed moments was tried too, and a triplet if that won, if the gap was narrow or, in r²SCAN+rVV10, if one atom had filled and empty levels close together. A molecule with a small gap was tried at other total moments. Other methods began from r²SCAN+rVV10's moments, and on a slab kept an open shell's total. The lowest state is given, and that search can miss a lower one. The values in HSE06-D3(BJ), rev-vdW-DF2 and RPBE are such single points on r²SCAN+rVV10's structures, and not those methods' own minima or saddles. RPBE has no dispersion term, so can put a state that dispersion binds, as it does a large adsorbed molecule, far too high. Short launches in RPBE start each run, seed its spins, and print the charges of r²SCAN+rVV10's orbitals, which they then hold still. Their energies and forces, of which VASP can warn, aren't used. HSE06's exact exchange is on VASP's coarser grid (PRECFOCK = Fast), which by an estimate puts about 1% of such cases off by 0.02 to 0.05 eV, or over 10% of a small value.", "search": "Paths were searched with the potential PET-MAD (PET-MAD-S 1.6, learned from r²SCAN without spin), with D3(BJ) added. From 3 choices of reacting atoms it relaxed 142 poses with the bonds half made, tried to climb from 19 of them to saddles, and drove the bonds from 10 other starts, and found 15 paths, repeats included. The choices were of these sorts: end on; side on. 3 of the lowest paths were then tried in DFT. The record gives one that runs downhill from the gas if there is one, and otherwise the lowest, preferring those without side reactions. Each saddle has a negative curvature in DFT, and was followed down on both sides. A lower path, or another reaction altogether, may exist. Any barrier between the gas and the path's start wasn't searched for in DFT. Beside those counts, a second search from 40 new starts, with another learned potential, offered DFT no further path. Paths that begin after some other reaction were refused.", "clusters": "A value “on a cluster” is the slab's in HSE06-D3(BJ), plus the named method's less HSE06-D3(BJ)'s on H11F3O2Si5, which is cut from each structure around the reacting atoms, with H on its 9 cut bonds. A gas is its own cluster. Those runs are PySCF's, all-electron and scalar-relativistic (X2C), with density fitting and no counterpoise correction. The functionals are in x2c-TZVPPall with added diffuse functions, and the VV10 and rVV10 terms are evaluated on densities that were converged without them. CCSD(T) is on restricted Hartree–Fock orbitals in x2c-TZVPPall, with a frozen core, and without the empty natural orbitals that MP2 and HSE06 hardly fill. MP2 adds those orbitals and the step to x2c-QZVPPall with diffuse functions, without extrapolating. Whatever the cluster leaves out, such as most of a molecule's binding by dispersion, stays the hybrid's. As a test of the cut, the change from r²SCAN+rVV10 to HSE06-D3(BJ) in the barrier differs by 0.04 eV between cluster and slab, or 5% of that value. In six steps of deposition, ωB97M-V's values on a cluster lay a mean 0.07 eV (6%) from its values on the whole slab in our DFT code, mostly binding more, and 0.19 eV (25%) for one adsorption.", "zero_point_terms": "They are harmonic, from the vibrations of 12 atoms at and around the reacting bonds, with all the others held. DFT's are from central differences of 0.03 Å, which soften the turning of an X–H, so that a free H₂'s or HF's reads up to about 200i cm⁻¹. "}, "known_errors": ["Where 17 saddles from the same search were set against experiments, mostly for small molecules on silicon and metals, r²SCAN+rVV10's energy from the gas was off by 0.38 eV on average (70% of their mean size), and too low in 16. Against seven measured activation energies of eliminations from silanes, halodisilanes and germanes in the gas, r²SCAN+rVV10 with zero-point terms was off by 0.18 eV on average (8%), and missed our mark on the changes between like reactions (0.28 eV off, or about 100% of their mean size). On those molecules ωB97M-V (7%) and CCSD(T) (5%) met our marks. The highest step of one atom's removal didn't predict the measured activation energies of eight whole etches of Si and SiO₂, and missed our mark. Three of those, all by halogens or their atoms, had a stage for which no path to a stable product was found, and the other five were off by 0.8 eV on average (about 80%). These checks, and any counts of repeated searches, are from calculations in our DFT code, another code. The quickest 26 of 28 steps that were searched afresh in both codes had the same sort of outcome, though in one a search found only a part of the path. Their r²SCAN+rVV10 barriers and other energies differed by a mean 0.018 eV (under 2%), and by at most 0.05 eV but for two reaction energies (0.13 and 0.28 eV), whose searches probably found different products. The other 2 weren't compared.", "In a random 44 steps with a whole barrier, a harder search from another seed moved that by a mean 0.04 eV (3%), and lowered no highest saddle by over 0.05 eV, but in two it found only a barrier 0.3 or 0.5 eV (5 or 48%) higher. Of eight with a partial or stray path, it lowered one by 1.05 eV (75% of those barriers' mean). Of 11 with no barrier, it gave a saddle in one. ", "Energies are electronic ones, extrapolated to no smearing, with no zero-point, thermal or entropy terms and no spin–orbit coupling. They hold for this slab and coverage, and the slab's size wasn't varied for this case.", "A surface that earlier steps prepared may not be in its lowest form. ", "Only this bond was searched, so the etchant may react more easily at another. ", "An earlier step can leave the site far uphill, by up to 4 eV on diamond and SiC and about 1 eV on H-ended (110) faces of Si and Ge. The next step can relieve that strain, which may then be half or more of its reaction energy."], "doubts": ["Some of these results are doubtful; see the notes after them."], "reacting_bonds": {"mechanism_searched": "A search for the cleavage of just this bond found no path from the whole etchant and surface. So this one asked only for one O–O bond's parting beside it, and the equation tells what followed.", "how_the_search_began": "side on", "bonds_to_break": ["O89–O90"], "pairs_that_the_search_drew_together": ["Si49–O89", "Si46–O90"], "bonds_free_to_break_or_stay": ["Si49–Si46"]}, "outcome": "One saddle was found on the path.", "values": [{"quantity": "barrier", "definition": "The energy of the saddle less that of the adsorbed complex. The path itself starts 0.65 eV above the latter, and no barrier between those two was calculated.", "eV": {"r²SCAN+rVV10": 0.8, "CCSD(T) on a cluster": 1.22, "HSE06-D3(BJ)": 1.2, "rev-vdW-DF2": 0.75, "RPBE": 1.14, "ωB97M-V on a cluster": 1.37}, "agreement": "The slab's 3 methods with dispersion span 0.45 eV, or 56% of r²SCAN+rVV10's value.", "zero_point_term_to_add_eV": {"r²SCAN+rVV10": -0.03}}, {"quantity": "saddle's energy from the gas", "definition": "The energy of the saddle less that of the reactants apart. It's negative where the saddle lies below the gas's level.", "eV": {"r²SCAN+rVV10": 0.52, "CCSD(T) on a cluster": 0.99, "HSE06-D3(BJ)": 0.97, "rev-vdW-DF2": 0.5, "RPBE": 1.2, "ωB97M-V on a cluster": 1.15}, "agreement": "The slab's 3 methods with dispersion agree on the sign, and span 0.47 eV, or 90% of r²SCAN+rVV10's value. RPBE, without dispersion, has the same sign as r²SCAN+rVV10.", "zero_point_term_to_add_eV": {"r²SCAN+rVV10": 0.0}}, {"quantity": "reverse barrier", "definition": "The energy of the saddle less that of the path's end.", "eV": {"r²SCAN+rVV10": 7.37, "CCSD(T) on a cluster": 7.92, "HSE06-D3(BJ)": 7.6, "rev-vdW-DF2": 6.96, "RPBE": 7.74, "ωB97M-V on a cluster": 8.01}, "agreement": "The slab's 3 methods with dispersion span 0.64 eV, or 9% of r²SCAN+rVV10's value.", "zero_point_term_to_add_eV": {"r²SCAN+rVV10": -0.06}}, {"quantity": "largest rise", "definition": "Each method's own largest rise from one state to a later one, between the reactants and the products, among the states that it calculated. In r²SCAN+rVV10 it's from the adsorbed complex to the saddle.", "eV": {"r²SCAN+rVV10": 0.8, "CCSD(T) on a cluster": 1.22, "HSE06-D3(BJ)": 1.2, "rev-vdW-DF2": 0.75, "RPBE": 1.2, "ωB97M-V on a cluster": 1.37}, "agreement": "The slab's 3 methods with dispersion span 0.45 eV, or 56% of r²SCAN+rVV10's value.", "zero_point_term_to_add_eV": {"r²SCAN+rVV10": -0.03}}, {"quantity": "adsorption energy", "definition": "The energy of the adsorbed complex less that of the reactants apart. It's negative where the gas binds, before it reacts. Only places near the reacting sites were searched.", "eV": {"r²SCAN+rVV10": -0.27, "CCSD(T) on a cluster": -0.22, "HSE06-D3(BJ)": -0.23, "rev-vdW-DF2": -0.25, "RPBE": 0.06, "ωB97M-V on a cluster": -0.22}, "agreement": "The slab's 3 methods with dispersion agree on the sign, and span 0.04 eV, or 15% of r²SCAN+rVV10's value. RPBE, without dispersion, has the opposite sign to r²SCAN+rVV10.", "zero_point_term_to_add_eV": {"r²SCAN+rVV10": 0.03}}, {"quantity": "reaction energy", "definition": "The energy of the path's end less that of the reactants apart. It's negative where the step releases energy. The product is the minimum in which this path ends, and may not be the lowest.", "eV": {"r²SCAN+rVV10": -6.85, "CCSD(T) on a cluster": -6.93, "HSE06-D3(BJ)": -6.62, "rev-vdW-DF2": -6.46, "RPBE": -6.53, "ωB97M-V on a cluster": -6.86}, "agreement": "The slab's 3 methods with dispersion agree on the sign, and span 0.39 eV, or 6% of r²SCAN+rVV10's value. RPBE, without dispersion, has the same sign as r²SCAN+rVV10.", "zero_point_term_to_add_eV": {"r²SCAN+rVV10": 0.06}}], "rate_constants": {"about": "log₁₀ of rates in s⁻¹ over one saddle at one site, by harmonic transition-state theory. Each takes its method's energies, and r²SCAN+rVV10's quantum vibrations of the atoms that the zero-point terms cover, with those under 50 cm⁻¹ raised to that. The spread is that of the methods with dispersion. It isn't the whole error, since tunnelling, other paths, anharmonic motion and the other atoms' entropy are left out. None is given where a barrier is too low for the theory, or from a molecule that the method binds by under 3kT. They haven't been checked against measurements, and aren't rates of growth or etching.", "tables": [{"of": "From the gas over the saddle. It's for a free site and an ideal gas at 1 Torr, and holds while adsorbed molecules mostly desorb again. None is given where they would mostly fill the site.", "rates": [{"celsius": 25, "log10_per_second": {"r²SCAN+rVV10": -7.6, "CCSD(T) on a cluster": -15.5, "HSE06-D3(BJ)": -15.2, "rev-vdW-DF2": -7.2, "RPBE": -19.1, "ωB97M-V on a cluster": -18.2}, "spread_in_decades": 11.0}, {"celsius": 250, "log10_per_second": {"r²SCAN+rVV10": -3.7, "CCSD(T) on a cluster": -8.3, "HSE06-D3(BJ)": -8.1, "rev-vdW-DF2": -3.6, "RPBE": -10.3, "ωB97M-V on a cluster": -9.8}, "spread_in_decades": 6.2}, {"celsius": 600, "log10_per_second": {"r²SCAN+rVV10": -1.5, "CCSD(T) on a cluster": -4.2, "HSE06-D3(BJ)": -4.1, "rev-vdW-DF2": -1.4, "RPBE": -5.4, "ωB97M-V on a cluster": -5.1}, "spread_in_decades": 3.7}]}, {"of": "From the adsorbed complex over the saddle. The molecule can desorb instead, so this doesn't rank gases by how readily they react.", "rates": [{"celsius": 25, "log10_per_second": {"r²SCAN+rVV10": -1.7, "CCSD(T) on a cluster": -8.8, "HSE06-D3(BJ)": -8.5, "rev-vdW-DF2": -0.9, "RPBE": null, "ωB97M-V on a cluster": -11.5}, "spread_in_decades": 10.6}, {"celsius": 250, "log10_per_second": {"r²SCAN+rVV10": 3.6, "CCSD(T) on a cluster": -0.4, "HSE06-D3(BJ)": -0.3, "rev-vdW-DF2": 4.1, "RPBE": null, "ωB97M-V on a cluster": -1.9}, "spread_in_decades": 6.0}, {"celsius": 600, "log10_per_second": {"r²SCAN+rVV10": 6.5, "CCSD(T) on a cluster": null, "HSE06-D3(BJ)": null, "rev-vdW-DF2": null, "RPBE": null, "ωB97M-V on a cluster": null}}]}, {"of": "Backwards from the path's end over the saddle.", "rates": [{"celsius": 25, "log10_per_second": {"r²SCAN+rVV10": -112.1, "CCSD(T) on a cluster": -121.5, "HSE06-D3(BJ)": -116.0, "rev-vdW-DF2": -105.3, "RPBE": -118.4, "ωB97M-V on a cluster": -123.1}, "spread_in_decades": 17.8}, {"celsius": 250, "log10_per_second": {"r²SCAN+rVV10": -59.0, "CCSD(T) on a cluster": -64.3, "HSE06-D3(BJ)": -61.2, "rev-vdW-DF2": -55.1, "RPBE": -62.6, "ωB97M-V on a cluster": -65.2}, "spread_in_decades": 10.1}, {"celsius": 600, "log10_per_second": {"r²SCAN+rVV10": -30.7, "CCSD(T) on a cluster": -33.9, "HSE06-D3(BJ)": -32.0, "rev-vdW-DF2": -28.4, "RPBE": -32.9, "ωB97M-V on a cluster": -34.5}, "spread_in_decades": 6.1}]}]}, "states": {"about": "All of these are r²SCAN+rVV10's, unless a key names another method. An atom's number is its place in the cell, and a bonded neighbour is any atom within about 1.3 times the sum of the covalent radii, which at a saddle can be a mere contact. Energies count from the surface before the step, with any arriving gas far away. An imaginary wavenumber is from DFT's curvature along a direction that the optimiser's model gave, so its size is roughly a lower limit. Stiff vibrations are the harmonic ones above 1300 cm⁻¹, of the atoms around the reacting bonds alone. A slab's gap and edges are those of the whole thin slab at its k-points, surface states and underside included, so they aren't the material's own. Those points omit Γ, so they can overstate even the slab's gap, and serve only to compare states. Where a molecule has no bound empty level, its LUMO is a state of its box. The dipole is the whole cell's, and is positive where its positive end is on top. Bader's charges are left out where their basins were doubtful, and on a slab with covalent bonds between like atoms, where their signs can mislead. Hirshfeld's are on another scale, and are usually several times smaller. ", "in_order": [{"state": "the surface before the step", "is": "a minimum", "lengths_Å": {"Si49–Si46": 2.41}, "bonded_neighbours_Å": {"Si46": "Si37 2.35, Si39 2.36, Si49 2.41, Si28 2.45", "Si49": "F85 1.59, F87 1.59, F84 1.59, Si46 2.41"}, "hirshfeld_charges_e": {"Si46": 0.02, "Si49": 0.47}, "gap_eV": {"r²SCAN+rVV10": 2.06, "HSE06-D3(BJ)": 2.5}, "band_edges_from_the_vacuum_eV": {"r²SCAN+rVV10": {"highest_filled": -5.54, "lowest_empty": -3.48}, "HSE06-D3(BJ)": {"highest_filled": -5.8, "lowest_empty": -3.3}}, "dipole_e_Å": -0.18}, {"state": "the arriving gas", "is": "a molecule of H₂O₂", "lengths_Å": {"O89–O90": 1.45}, "stiff_vibrations_per_cm": [1326, 1430, 3721, 3733], "bonded_neighbours_Å": {"O89": "H91 0.97, O90 1.45", "O90": "H92 0.97, O89 1.45"}, "hirshfeld_charges_e": {"O89": -0.16, "O90": -0.16}, "homo_lumo_gap_eV": {"r²SCAN+rVV10": 5.91, "HSE06-D3(BJ)": 7.35}}, {"state": "the adsorbed complex", "is": "a minimum off the path, the lowest that was found with the gas whole, which may lie at another site", "energy_eV": -0.27, "lengths_Å": {"O89–O90": 1.45, "H92–F87": 2.1, "O89–Si51": 3.14}, "stiff_vibrations_per_cm": [1331, 1429, 3690, 3718], "bonded_neighbours_Å": {"Si51": "H74 1.49, Si60 2.33, Si58 2.33, Si48 2.35", "F87": "Si49 1.60", "O89": "H91 0.97, O90 1.45", "O90": "H92 0.97, O89 1.45", "H92": "O90 0.97"}, "hirshfeld_charges_e": {"Si51": 0.07, "F87": -0.14, "O89": -0.13, "O90": -0.15, "H92": 0.12}, "gap_eV": {"r²SCAN+rVV10": 2.06, "HSE06-D3(BJ)": 2.5}, "dipole_e_Å": -0.35}, {"state": "the path's start", "is": "a minimum", "energy_eV": 0.38, "lengths_Å": {"O89–O90": 1.46, "Si49–O89": 2.9, "Si46–O90": 3.18, "Si49–Si46": 2.5}, "other_bonds_since_the_reactants": "Si49–O90 formed"}, {"state": "the saddle", "is": "a saddle", "energy_eV": 0.52, "lengths_Å": {"O89–O90": 1.67, "Si49–O89": 2.91, "Si46–O90": 3.0, "Si49–Si46": 2.72}, "imaginary_wavenumber_per_cm": 321, "stiff_vibrations_per_cm": [3155, 3652], "bonded_neighbours_Å": {"Si46": "Si39 2.34, Si37 2.37, Si28 2.47, Si49 2.72", "Si49": "F84 1.59, F85 1.61, F87 1.62, O90 1.77, Si46 2.72", "O89": "H91 0.97", "O90": "H92 1.00, Si49 1.77"}, "hirshfeld_charges_e": {"Si46": 0.02, "Si49": 0.46, "O89": -0.14, "O90": -0.07}, "gap_eV": {"r²SCAN+rVV10": 0.92, "HSE06-D3(BJ)": 1.5}, "dipole_e_Å": -0.17}, {"state": "the path's end", "is": "a minimum", "energy_eV": -6.85, "lengths_Å": {"O89–O90": 2.8, "Si49–O89": 1.61, "Si46–O90": 1.66, "Si49–Si46": 5.36}, "stiff_vibrations_per_cm": [3606, 3684], "bonded_neighbours_Å": {"Si46": "O90 1.66, Si28 2.33, Si37 2.34, Si39 2.35", "Si49": "F84 1.56, F85 1.57, F87 1.57, O89 1.61", "O89": "H91 0.97, Si49 1.61", "O90": "H92 0.97, Si46 1.66"}, "hirshfeld_charges_e": {"Si46": 0.15, "Si49": 0.66, "O89": -0.24, "O90": -0.27}, "gap_eV": {"r²SCAN+rVV10": 2.09, "HSE06-D3(BJ)": 2.53}, "dipole_e_Å": -0.05}]}, "structures": {"about": "Positions in Å of the reacting groups and the atoms that hold them, with the vacuum along +z. The minima and saddles are r²SCAN+rVV10's. The slab is periodic in its plane, so two bonded atoms may be printed a cell apart.", "the path's start": "Si28 5.76 4.03 11.26; Si37 3.81 1.27 13.05; Si39 7.72 1.28 13.05; Si46 5.78 2.58 13.27; Si49 5.45 2.80 15.74; F84 5.63 1.41 16.51; F85 3.83 2.72 15.64; F87 5.43 3.93 16.90; O89 7.83 2.95 17.39; O90 7.40 2.88 15.99; H91 7.07 3.42 17.77; H92 7.76 3.74 15.62", "the saddle": "Si28 5.76 4.03 11.25; Si37 3.80 1.27 13.07; Si39 7.72 1.29 13.03; Si46 5.77 2.57 13.25; Si49 5.39 2.78 15.93; F84 5.58 1.40 16.71; F85 3.81 2.65 15.64; F87 5.24 3.91 17.07; O89 7.89 3.14 17.37; O90 7.14 3.00 15.89; H91 7.11 3.43 17.87; H92 7.34 3.92 15.58", "the path's end": "Si28 5.77 4.08 11.02; Si37 3.84 1.33 12.92; Si39 7.69 1.33 12.93; Si46 5.76 2.67 12.87; Si49 5.47 2.45 18.22; F84 5.68 0.90 18.20; F85 3.93 2.74 18.32; F87 6.16 3.05 19.50; O89 6.11 3.07 16.88; O90 5.74 3.69 14.18; H91 6.50 3.95 16.89; H92 5.74 3.28 15.06"}, "notes_on_the_results": {"doubts": ["The path's start lies 0.65 eV above the adsorbed complex. No path up to it was converged, so a higher saddle may lie there."]}, "run_times": ["search for the lowest product with the learned potential PET-MAD and D3(BJ), 3 runs (86 to 92 atoms): 175 to 248 s each on 16 vCPUs (AMD EPYC, Intel Xeon).", "relaxations with the learned potential PET-MAD and D3(BJ) (88 atoms): 217 s on 8 vCPUs (AMD EPYC).", "search for the step's paths with the learned potential PET-MAD and D3(BJ), 2 runs (92 atoms): 2,185 to 6,963 s each on 16 vCPUs (AMD EPYC).", "starts for a second search with the learned potential PET-MAD and D3(BJ), 2 runs (92 atoms): 279 to 411 s each on 8 vCPUs (AMD EPYC, Intel Xeon).", "searches for saddles and their ends with a learned potential, and not DFT, 2 runs (92 atoms): 52 to 165 s each on one shared H100.", "first guesses at the step's saddles with the learned potential PET-MAD and D3(BJ) (92 atoms): 278 s on 16 vCPUs (Intel Xeon).", "relaxations with a learned potential, and not DFT (86 atoms): 22 s on one shared H100.", "checks of the proposed structures with the learned potential PET-MAD and D3(BJ) (92 atoms): 71 s on 8 vCPUs (AMD EPYC).", "single points of a molecule or a capped cluster in HSE06-D3(BJ), ωB97M-V, r²SCAN+rVV10, in a triple-zeta basis, in PySCF, 5 runs (4 to 21 atoms): 19 to 222 s each on 8 vCPUs (Intel Xeon).", "CCSD(T) of a molecule or a capped cluster in a triple-zeta basis, with MP2 in a quadruple-zeta one, in PySCF, 4 runs (17 to 21 atoms): 464 to 1,581 s each on 16 vCPUs (AMD EPYC, Intel Xeon).", "CCSD(T) of a molecule or a capped cluster in a triple-zeta basis, with MP2 in a quadruple-zeta one, in PySCF (4 atoms): 10 s on 8 vCPUs (AMD EPYC).", "search for open lines to the bond with the learned potential PET-MAD and D3(BJ) (92 atoms): 588 s on 16 vCPUs (Intel Xeon)."]}